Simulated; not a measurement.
{"formula": "Ca4CuGa3", "space_group": "Pmm2", "property": "Bader charges", "method": {"name": "r²SCAN, with Bader's analysis of the density", "program": "our DFT code", "known_error": "In our tests on over 100 crystals, our DFT code's and VASP's mean charges of an element differed by 0.01 e in the median, and by about 0.3 e at most, in perchlorates, where our DFT code's match a calculation with all the electrons."}, "notes": ["Sites are numbered by element in the order of the structure's list, and are given only where an element's atoms differ by 0.05 e or more.", "A Bader charge is not an oxidation state: in a salt it's usually smaller, and in an alloy it also counts how the atoms share the space.", "Our own script averages the atoms' charges, and gives any maximum of the density on a bond between two like atoms of a non-metal or metalloid to those atoms.", "Electrons between the atoms, as in an electride, count as an atom's unless the density has a maximum there."], "structure": {"cell": {"a": 4.203, "b": 4.323, "c": 11.278}, "sites": [["Ca", "1a", 0, 0, 0], ["Ca", "1b", 0, 0.5, 0.2882], ["Ca", "1c", 0.5, 0, 0.5019], ["Ca", "1d", 0.5, 0.5, 0.7879], ["Cu", "1a", 0, 0, 0.6932], ["Ga", "1b", 0, 0.5, 0.5887], ["Ga", "1c", 0.5, 0, 0.2129], ["Ga", "1d", 0.5, 0.5, 0.0751]], "relaxed_in": "r²SCAN", "starting_structure": "a calculated one from the Alexandria database"}, "values": {"mean_charges_e": {"Ca": 1.33, "Cu": -1.26, "Ga": -1.36}, "charges_of_unlike_sites_e": {"Ga1": -1.27, "Ga2": -1.39, "Ga3": -1.41}, "mean_basin_volumes_Å3": {"Ca": 16.3, "Cu": 32.2, "Ga": 35.8}}, "ground_state": {"method": "r²SCAN", "program": "our DFT code", "energy_above_hull_meV_per_atom": 28, "magnetic_order": "none"}, "run_times": {"this_property": ["Our DFT code, r²SCAN single point with Bader charges (8 atoms, 432 k-points): 48 s on 4 vCPUs (AMD EPYC)."]}}